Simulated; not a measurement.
{"formula": "SrSmCuTe3", "space_group": "Cmcm", "property": "Bader charges", "method": {"name": "r²SCAN+rVV10, with Bader's analysis of the density", "program": "our DFT code", "known_error": "In our tests on ten compounds of lanthanides with 4f in the core, our DFT code's charge on the lanthanide was 0.03 to 0.08 e higher than VASP's, and no other element's differed by more."}, "notes": ["A Bader charge is not an oxidation state: in a salt it's usually smaller, and in an alloy it also counts how the atoms share the space.", "Our own script averages the atoms' charges, and gives any maximum of the density on a bond between two like atoms of a non-metal or metalloid to those atoms.", "The values leave out spin–orbit coupling.", "The remaining notes are on the crystal's structure and ground state.", "Sm is calculated as trivalent, with its 4f electrons held in the core, so their moment and levels are left out. Its PAW file is pslibrary's, regenerated with an added f projector that was set by agreement with VASP.", "Sm's empty 4f level may really lie below the conduction band, and narrow the gap.", "r²SCAN+rVV10 puts Cu's and Ag's filled d levels too high, so such a compound's gap is typically 0.6 to 1.1 eV too narrow, and can close.", "With spin–orbit coupling a gap in r²SCAN+rVV10 is usually too narrow, so it needn't be nearer the real one than the gap without.", "The ground state's values with spin–orbit coupling are our DFT code's without it, plus the changes that VASP finds in r²SCAN, since our DFT code can't add it with our PAW files that hold 4f electrons in the core."], "caution": "The crystal's structure or ground state is in some doubt; see the notes after the results.", "structure": {"cell": {"a": 4.355, "b": 14.455, "c": 11.468}, "sites": [["Sr", "4c", 0, 0.2467, 0.25], ["Sm", "4a", 0, 0, 0], ["Cu", "4c", 0, 0.5292, 0.25], ["Te", "4c", 0, 0.9208, 0.25], ["Te", "8f", 0, 0.3572, 0.5699]], "relaxed_in": "r²SCAN+rVV10", "starting_structure": "a calculated one, made by putting other elements into a structure from the Materials Project or the Crystallography Open Database and relaxing it with the learned potential PET-OMat"}, "values": {"mean_charges_e": {"Sr": 1.5, "Sm": 1.74, "Cu": 0.14, "Te": -1.13}, "mean_basin_volumes_Å3": {"Sr": 20.6, "Sm": 19.3, "Cu": 16.4, "Te": 41.4}}, "ground_state": {"method": "r²SCAN+rVV10", "program": "our DFT code", "energy_above_hull_meV_per_atom": 0, "magnetic_order_without_4f_moments": "none"}, "notes_on_the_results": {"notes": ["The remaining notes are on the crystal's structure and ground state.", "The ground state's band edges weren't searched for again with spin–orbit coupling, so its gap with that may be too wide."]}, "run_times": {"this_property": ["Our DFT code, r²SCAN+rVV10 single point with Bader charges (12 atoms, 120 k-points): 52 s on 4 vCPUs (Intel Xeon)."]}}